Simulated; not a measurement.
{"formula": "CrIrSe4", "space_group": "P2_1/c", "property": "Bader charges", "method": {"name": "r²SCAN, with Bader's analysis of the density", "program": "our DFT code", "known_error": "In our tests on over 100 crystals, our DFT code's and VASP's mean charges of an element differed by 0.01 e in the median, and by about 0.3 e at most, in perchlorates, where our DFT code's match a calculation with all the electrons."}, "notes": ["Sites are numbered by element in the order of the structure's list, and are given only where an element's atoms differ by 0.05 e or more.", "A Bader charge is not an oxidation state: in a salt it's usually smaller, and in an alloy it also counts how the atoms share the space.", "Our own script averages the atoms' charges, and gives any maximum of the density on a bond between two like atoms of a non-metal or metalloid to those atoms.", "Electrons between the atoms, as in an electride, count as an atom's unless the density has a maximum there.", "The values leave out spin–orbit coupling.", "The remaining notes are on the crystal's structure and ground state.", "Without a U, r²SCAN can turn an insulating sulfide or selenide with moments into a metal, as r²SCAN did GaV₄S₈ in our tests, though most such metals had no gap in HSE06 either.", "r²SCAN can give a metal moments that are too large, or that the real one lacks, and can choose the wrong order."], "caution": "The crystal's structure or ground state is in some doubt; see the notes after the results.", "values": {"mean_charges_e": {"Cr": 1.18, "Ir": 0.28, "Se": -0.36}, "charges_of_unlike_sites_e": {"Se1": -0.45, "Se2": -0.28}, "mean_basin_volumes_Å3": {"Cr": 10.5, "Ir": 17.2, "Se": 20.7}}, "structure": {"cell": {"a": 6.065, "b": 6.032, "c": 6.045, "beta": 90.63}, "sites": [["Cr", "2a", 0, 0, 0], ["Ir", "2d", 0.5, 0, 0.5], ["Se", "4e", 0.1301, 0.1327, 0.3688], ["Se", "4e", 0.3668, 0.6307, 0.3668]], "relaxed_in": "r²SCAN", "starting_structure": "a calculated one from the Alexandria database"}, "ground_state": {"method": "r²SCAN", "program": "our DFT code", "energy_above_hull_meV_per_atom": 124, "magnetic_order": "ferromagnetic", "kind_of_order_is_decided_in_this_method": false}, "notes_on_the_results": {"notes": ["The remaining notes are on the crystal's structure and ground state.", "The magnetic order is undecided, since the lowest states are too close to rank with confidence."]}, "run_times": {"this_property": ["Our DFT code, r²SCAN single point with Bader charges (12 atoms, 392 k-points, spin-polarised): 80 s on 16 vCPUs (Intel Xeon)."]}}